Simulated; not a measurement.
{"formula": "CsSn2VF8", "space_group": "P-1", "property": "electric field gradients and quadrupole couplings", "method": {"name": "r²SCAN+U (U = 1 eV on V)", "program": "dft", "known_error": "In our tests on 74 crystals, none a known magnet or with a U, 83 quadrupole couplings lay typically 10% from the measured ones, but small ones can be far off, and in four salts with nearly degenerate d orbitals Fe's Mössbauer splittings were mostly 1.6 to 3 times too large."}, "notes": ["The gradients are for atoms at rest. Vzz is the tensor's principal value of largest size. A coupling is the size of eQVzz/h, for the isotope's tabulated quadrupole moment Q (Stone, IAEA, INDC(NDS)-0833, 2021). A site's number counts its element's sites in the structure's order.", "Spin–orbit coupling is left out, which can move the gradients at and beside Sn. In our tests it moved some heavy elements' by next to nothing, and Bi's in Bi₂Se₃ by over half.", "The gradients are those of the magnetic state, whose order, uneven filling of the orbitals or slight distortion can give a site a gradient or an asymmetry that the structure's symmetry forbids. Where it makes a site's atoms differ, the largest is given. An NQR line leaves out the hyperfine field of that order, which would split it.", "The remaining notes are on the crystal's structure and ground state.", "In our tests on five chlorides and bromides, the gap in r²SCAN with a U was up to 1.5 eV too narrow. We have tested no fluoride, whose gap may be several eV too narrow.", "r²SCAN+U can choose the wrong magnetic order, or give one to a crystal that really has none."], "caution": "Some of these results are doubtful; see the notes after them.", "structure": {"cell": {"a": 4.892, "b": 5.301, "c": 8.424, "alpha": 82.49, "beta": 87.37, "gamma": 88.03}, "sites": [["Cs", "1a", 0, 0, 0], ["Sn", "2i", 0.5155, 0.5119, 0.2755], ["V", "1b", 0, 0, 0.5], ["F", "2i", 0.1928, 0.8148, 0.3461], ["F", "2i", 0.248, 0.2987, 0.4384], ["F", "2i", 0.2469, 0.8745, 0.6668], ["F", "2i", 0.2641, 0.4253, 0.1068]], "relaxed_in": "r²SCAN+U (U = 1 eV on V)", "starting_structure": "a calculated one from the Alexandria database"}, "values": {"sites": {"Cs": {"Vzz_1e21_V_per_m2": 14.3, "asymmetry": 0.83, "isotope": "133Cs", "quadrupole_coupling_size_MHz": 1.19, "highest_NQR_line_MHz": 0.236}, "Sn": {"Vzz_1e21_V_per_m2": -24.1, "asymmetry": 0.38}, "V": {"Vzz_1e21_V_per_m2": -7.79, "asymmetry": 0.22, "Vzz_axis": "towards a neighbouring F", "isotope": "51V", "quadrupole_coupling_size_MHz": 9.8, "highest_NQR_line_MHz": 2.09}, "F1": {"Vzz_1e21_V_per_m2": 8.66, "asymmetry": 0.59}, "F2": {"Vzz_1e21_V_per_m2": 11.7, "asymmetry": 0.25}, "F3": {"Vzz_1e21_V_per_m2": 7.85, "asymmetry": 0.7}, "F4": {"Vzz_1e21_V_per_m2": 7.17, "asymmetry": 0.38}}}, "ground_state": {"method": "r²SCAN+U", "program": "dft", "energy_above_hull_meV_per_atom": 55, "magnetic_order": "ferromagnetic", "kind_of_order_is_decided_in_this_method": false}, "notes_on_the_results": {"notes": ["By Löwdin's projections, V's d orbitals hold 3.06 electrons, and dxy + dx²−y² − (dxz + dyz)/2 − dz² is −0.73, with z along the axis of Vzz. These counts move charge from anions to cations, so they compare only between sites with like neighbours, and to about 0.03 electron. A positive imbalance makes Vzz more positive, but uneven p orbitals, which aren't counted, often outweigh it.", "Where the asymmetry is near 1, Vzz's sign and axis say little.", "The remaining notes are on the crystal's structure and ground state.", "Started from a learned potential's guess instead, DFT relaxes the crystal into another form, with space group P-1 and 18.67 Å³ per atom, which is 6 meV per atom lower, and which the energy above the hull doesn't count.", "The magnetic order is undecided, since the lowest states are too close to rank with confidence.", "The electrons with a U may settle in several states, and this is the lowest that a search found in this cell."]}, "run_times": {"this_property": ["r²SCAN+U single point with electric field gradients (12 atoms, 196 k-points, spin-polarised): 48 s on 16 vCPUs (Intel Xeon).", "r²SCAN+U single point (12 atoms, 196 k-points, spin-polarised): 51 s on 16 vCPUs (Intel Xeon).", "Together these used 26 vCPU-minutes."]}}